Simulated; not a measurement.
{"formula": "Sr5Mg4Ga4", "space_group": "I4/m", "property": "orbital make-up of the electronic states", "method": {"name": "r²SCAN, with Löwdin's projections of the states", "program": "our DFT code", "known_error": "In our tests on 61 crystals, our DFT code and VASP agreed within 0.05 eV on a centre and 1 point on a share nine times in ten, but another choice of orbitals often changes a share by 10 to 60% of itself, and typically moves a centre by 0.1 eV, or by 0.3 for an early metal's d and 0.7 for a metal's p."}, "notes": ["Our DFT code projects the states on free atoms' orbitals, made orthogonal by Löwdin's method, and our own script averages over energy, so counts and shares are approximate.", "A shell's centre is the mean energy of the middle 80% of its filled states, over all its element's atoms, and its marks are the means around their 10% and 90% points. Its count includes its share of the bonds, so a formally empty shell has one too.", "Energies are from the Fermi level, and states are counted down to −17 eV. A shell may have gaps between its marks, so its centre is a mean and needn't be a level. Weight in a distant band can pull a mark far out, and the centre too.", "Densities of states are of both spins, and are converged to about 5%, except beside narrow peaks and in dips. Those at the Fermi level are averaged over about 0.1 eV, so beside a steep edge they take in its tail.", "The rest of the states lies in shells that aren't named, such as most elements' outer s, or in no orbital, as between the atoms. Most metals' empty p shells aren't projected on, so their neighbours' counts and shares take in part of that weight.", "The empty d shell of Sr is projected on for the shares, and not for the counts.", "The d shell of Sr is wide enough to take in part of the neighbours' states, so its weight at the Fermi level can be too high."], "caution": "The crystal's structure or ground state is in some doubt; see the notes after the results.", "structure": {"cell": {"a": 12.656, "c": 4.71}, "sites": [["Sr", "2a", 0, 0, 0], ["Sr", "8h", 0.2937, 0.3645, 0], ["Mg", "8h", 0.1053, 0.5718, 0], ["Ga", "8h", 0.0501, 0.2659, 0]], "relaxed_in": "r²SCAN", "starting_structure": "a calculated one from the Alexandria database"}, "values": {"filled_shells": {"Ga 4s": {"electrons_per_atom": 1.7, "centre_eV": -5.8, "lower_mark_eV": -6.7, "upper_mark_eV": -2.6}, "Ga 4p": {"electrons_per_atom": 3.5, "centre_eV": -1.25, "lower_mark_eV": -2.9, "upper_mark_eV": -0.2}}, "states_at_the_fermi_level_per_eV_per_atom": 0.67, "mean_states_per_eV_per_atom_in_ranges_from_the_fermi_level": {"−1.5 to 0 eV": 0.62, "−0.3 to 0 eV": 0.75, "0 to 0.3 eV": 0.54, "0 to 1.5 eV": 0.51}, "shares_at_the_fermi_level_percent": {"Ga 4p": 57, "Sr 4d": 32, "Ga 4s": 1, "the rest": 10}, "states_at_the_fermi_level_per_eV_per_atom_of_its_element": {"Sr 4d": 0.56, "Ga 4s": 0.017, "Ga 4p": 1.24}}, "ground_state": {"method": "r²SCAN", "program": "our DFT code", "energy_above_hull_meV_per_atom": 43, "magnetic_order": "ferromagnetic", "kind_of_order_is_decided_in_this_method": false}, "notes_on_the_results": {"notes": ["Within 1.5 eV of the Fermi level the density of states, per eV and atom and averaged over about 0.1 eV, is highest (0.79) at −0.35 eV. It stays above half of that from −1.88 to +0.33 eV, which reaches beyond those 1.5 eV. Within 1.5 eV of the Fermi level it is lowest (0.39) at +0.35 eV.", "The remaining notes are on the crystal's structure and ground state.", "The magnetic order is undecided, since no order with opposed spins was tried. DFT often gives a metal weak moments that the real one lacks, so this one's may not be real."]}, "run_times": {"this_property": ["Our DFT code, r²SCAN single point with density of states, 8 runs (13 atoms, 15×15×15 k-mesh for the density of states, spin-polarised): from 4.4 min (8×8×8 k-mesh) to 8.3 min (12×12×12 k-mesh) on 16 vCPUs (AMD EPYC), summing to 49 min.", "Of these, the runs added for the analysis of the shells (methods run: r²SCAN) used 6.6 vCPU-hours.", "Of these, the runs added for the analysis of the Fermi level (methods run: r²SCAN) used 6.5 vCPU-hours.", "A calculation may also rest on runs that weren't added for it."]}}